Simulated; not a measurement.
{"formula": "Cs2RbTl2Br7", "space_group": "I4/mmm", "property": "orbital make-up of the electronic states", "method": {"name": "r²SCAN+rVV10, with Löwdin's projections of the states", "program": "our DFT code", "known_error": "In our tests on 61 crystals, our DFT code and VASP agreed within 0.05 eV on a centre and 1 point on a share nine times in ten, but another choice of orbitals often changes a share by 10 to 60% of itself, and typically moves a centre by 0.1 eV, or by 0.3 for an early metal's d and 0.7 for a metal's p."}, "notes": ["Our DFT code projects the states on free atoms' orbitals, made orthogonal by Löwdin's method, and our own script averages over energy, so counts and shares are approximate.", "A shell's centre is the mean energy of the middle 80% of its filled states, over all its element's atoms, and its marks are the means around their 10% and 90% points. Its count includes its share of the bonds, so a formally empty shell has one too.", "Energies are from the Fermi level, and states are counted down to −17 eV. A shell may have gaps between its marks, so its centre is a mean and needn't be a level. Weight in a distant band can pull a mark far out, and the centre too.", "Densities of states are of both spins, and are converged to about 5%, except beside narrow peaks and in dips. Those at the Fermi level are averaged over about 0.1 eV, so beside a steep edge they take in its tail.", "The empty d shells of Cs and Rb aren't projected on, though those of Ca, Sr and Ba are. So the other atoms' figures take in part of that weight, and can read up to about a fifth higher than they would beside one of those three.", "The rest of the states lies in shells that aren't named, such as most elements' outer s, or in no orbital, as between the atoms. Most metals' empty p shells aren't projected on, so their neighbours' counts and shares take in part of that weight.", "These states are calculated without spin–orbit coupling, which would split Br 4p, Cs 5p, Rb 4p and Tl 6p."], "caution": "The crystal's structure or ground state is in some doubt; see the notes after the results.", "values": {"filled_shells": {"Cs 5p": {"electrons_per_atom": 6.0, "centre_eV": -8.25, "lower_mark_eV": -8.3, "upper_mark_eV": -8.2}, "Rb 4p": {"electrons_per_atom": 6.0, "centre_eV": -11.18, "lower_mark_eV": -11.2, "upper_mark_eV": -11.2}, "Tl 6s": {"electrons_per_atom": 1.5, "centre_eV": -5.35, "lower_mark_eV": -8.9, "upper_mark_eV": -0.5}, "Tl 6p": {"electrons_per_atom": 1.3, "centre_eV": null, "lower_mark_eV": null, "upper_mark_eV": -2.5}, "Br 4p": {"electrons_per_atom": 5.5, "centre_eV": -2.58, "lower_mark_eV": -4.3, "upper_mark_eV": -1.9}}, "states_at_the_fermi_level_per_eV_per_atom": 0.19, "mean_states_per_eV_per_atom_in_ranges_from_the_fermi_level": {"−1.5 to 0 eV": 0.1, "−0.3 to 0 eV": 0.17, "0 to 0.3 eV": 0.18, "0 to 1.5 eV": 0.11}, "shares_at_the_fermi_level_percent": {"Br 4p": 53, "Tl 6s": 37, "Tl 6p": 5, "the rest": 5}, "states_at_the_fermi_level_per_eV_per_atom_of_its_element": {"Tl 6s": 0.42, "Tl 6p": 0.055, "Br 4p": 0.17}}, "structure": {"cell": {"a": 5.676, "c": 29.353}, "sites": [["Cs", "4e", 0, 0, 0.18], ["Rb", "2a", 0, 0, 0], ["Tl", "4e", 0, 0, 0.3999], ["Br", "2b", 0, 0, 0.5], ["Br", "4e", 0, 0, 0.3008], ["Br", "8g", 0, 0.5, 0.0947]], "relaxed_in": "r²SCAN+rVV10", "starting_structure": "a calculated one from the Alexandria database"}, "ground_state": {"method": "r²SCAN+rVV10", "program": "our DFT code", "energy_above_hull_meV_per_atom": 52, "magnetic_order": "none"}, "notes_on_the_results": {"notes": ["Part of Tl 6p lies far down, among the s bands, which pull its lower mark down to −15.3 eV, and can pull its centre too, which comes out at −6.71 eV, so neither is given as a value.", "Within 1.5 eV of the Fermi level the density of states, per eV and atom and averaged over about 0.1 eV, is highest (0.20) at +0.05 eV. It stays above half of that from −0.62 to +0.78 eV. Within 1.5 eV of the Fermi level it is lowest (0.016) at the upper end of that range.", "The remaining notes are on the crystal's structure and ground state.", "In our runs, under 1% of the halogen-rich crystals that began from a measured structure were metals without moments. So the real crystal may distort, split its valences or take moments, and have a gap, though HSE06 seldom opened one in such a metal's own structure."]}, "run_times": {"this_property": ["Our DFT code, r²SCAN+rVV10 single point with density of states (12 atoms, 7×7×7 k-mesh, 12×12×12 k-mesh for the density of states): 53 s on 16 vCPUs (Intel Xeon)."]}}